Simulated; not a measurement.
{"formula": "RbErZnS3", "space_group": "Cmcm", "property": "orbital make-up of the electronic states", "method": {"name": "r²SCAN+rVV10, with Löwdin's projections of the states", "program": "our DFT code", "known_error": "In our tests on 61 crystals, our DFT code and VASP agreed within 0.05 eV on a centre and 1 point on a share nine times in ten, but another choice of orbitals often changes a share by 10 to 60% of itself, and typically moves a centre by 0.1 eV, or by 0.3 for an early metal's d and 0.7 for a metal's p."}, "notes": ["Our DFT code projects the states on free atoms' orbitals, made orthogonal by Löwdin's method, and our own script averages over energy, so counts and shares are approximate.", "A shell's centre is the mean energy of the middle 80% of its filled states, over all its element's atoms, and its marks are the means around their 10% and 90% points. Its count includes its share of the bonds, so a formally empty shell has one too.", "In our tests against measurement (in arXiv:1505.05245 and arXiv:2007.11150), r²SCAN put the d states of Zn and Cd 1.6 to 3.2 eV too high.", "Energies are from the valence-band top, and states are counted down to −17 eV. A shell may have gaps between its marks, so its centre is a mean and needn't be a level. Weight in a distant band can pull a mark far out, and the centre too.", "The shares of the highest filled and the lowest empty state are means over any states that are degenerate with them. Those within 0.3 eV can differ, since a flatter band nearby can outweigh that state.", "The rest of the states lies in shells that aren't named, such as most elements' outer s, or in no orbital, as between the atoms. Most metals' empty p shells aren't projected on, so their neighbours' counts and shares take in part of that weight.", "The d shell of Er is wide enough to take in part of the neighbours' states, so its weight in the filled states can be too high.", "These states are calculated without spin–orbit coupling, which would split Rb 4p.", "The remaining notes are on the crystal's structure and ground state.", "Er is calculated as trivalent, with its 4f electrons held in the core, so their moment and levels are left out. Its PAW file is pslibrary's, regenerated with an added f projector that was set by agreement with VASP.", "The gap in r²SCAN+rVV10 is usually too narrow, but the 4f levels that are left out, above all Pr's and Tb's, can really lie inside a wide gap, and make the real one narrower still."], "values": {"filled_shells": {"Rb 4p": {"electrons_per_atom": 6.0, "centre_eV": -10.01, "lower_mark_eV": -10.2, "upper_mark_eV": -9.9}, "Er 5d": {"electrons_per_atom": 1.9, "centre_eV": null, "lower_mark_eV": null, "upper_mark_eV": -1.2}, "Zn 3d": {"electrons_per_atom": 10.0, "centre_eV": -6.16, "lower_mark_eV": -6.3, "upper_mark_eV": -5.7}, "S 3p": {"electrons_per_atom": 5.0, "centre_eV": -1.78, "lower_mark_eV": -3.9, "upper_mark_eV": -0.5}}, "shares_within_0.3_eV_of_the_valence_band_top_percent": {"S 3p": 94, "Zn 3d": 2, "Er 5d": 1, "the rest": 2}, "shares_within_0.3_eV_of_the_conduction_band_bottom_percent": {"Er 5d": 65, "S 3p": 10, "the rest": 25}, "shares_of_the_highest_filled_state_percent": {"S 3p": 96, "Zn 3d": 2, "the rest": 1}, "shares_of_the_lowest_empty_state_percent": {"Er 5d": 67, "S 3p": 8, "the rest": 25}}, "structure": {"cell": {"a": 3.939, "b": 14.511, "c": 10.389}, "sites": [["Rb", "4c", 0, 0.2591, 0.25], ["Er", "4a", 0, 0, 0], ["Zn", "4c", 0, 0.5405, 0.25], ["S", "4c", 0, 0.9441, 0.25], ["S", "8f", 0, 0.379, 0.5601]], "relaxed_in": "r²SCAN+rVV10", "starting_structure": "a calculated one, made by putting other elements into a structure from the Materials Project or the Crystallography Open Database and relaxing it with the learned potential PET-OMat"}, "ground_state": {"method": "r²SCAN+rVV10", "program": "our DFT code", "energy_above_hull_meV_per_atom": 2, "magnetic_order_without_4f_moments": "none"}, "notes_on_the_results": {"notes": ["Part of Er 5d lies far down, among the s bands, which pull its lower mark down to −11.7 eV, and can pull its centre too, which comes out at −3.55 eV, so neither is given as a value.", "The highest energy at which Rb 4p holds most of the states is −9.86 eV, and the next band begins 3.50 eV above that."]}, "run_times": {"this_property": ["Our DFT code, r²SCAN+rVV10 single point with density of states (12 atoms, 147 k-points, 1,350-point k-mesh for the density of states): 48 s on 16 vCPUs (Intel Xeon)."]}}